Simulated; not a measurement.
{"material": "monolayer InSe on Ga(010)", "family": "contacts to monolayer semiconductors", "design": {"channel": "InSe", "contact": "Ga", "face": null}, "system": "monolayer InSe on Ga(010)", "channel": "InSe", "contact": "Ga", "contact_structure": "α-gallium", "contact_face": "(010)", "method": "One unstrained sheet on a slab of the contact, relaxed in r²SCAN+rVV10 by our DFT code, with 0.1 eV of Gaussian smearing, from a structure that the learned potential PET-MAD had chosen and relaxed. The free sheet's HSE06 band edges, with spin–orbit shifts from r²SCAN in VASP, are placed by the electrostatic potential at the sheet's innermost atoms. The values are the cells' weighted mean.", "check_against_measurements": {"summary": "Against published spectra of 18 monolayers on clean conductors (such as those of Bruix et al.), hole barriers were 0.20 eV off (root mean square, and 0.64 at worst), and the change from one channel to another 0.13 eV off, while three monolayer transistors' electron barriers (Xing et al. and Liu et al.) were 0.16 to 0.63 eV under the calculated ones. The change from one contact to another is much less sure: in those spectra it was 0.23 eV off, no better than predicting no change (0.20), and in devices, mostly of thicker flakes that were calculated as one sheet, it was 0.34 eV off against 0.42, a gain that rests on one laboratory's series, with only 5 of 14 large calculated changes measured at half their size or more. One more measured contact gave no result, as its relaxation didn't settle. A later comparison, with one spectrum each of MoSSe, WSSe, PtTe₂, phosphorene, arsenene and PbI₂ (such as that of Sakano et al.), was worse: their hole barriers were 0.38 eV off (0.73 for phosphorene), and a change of channel 0.41 eV, against 0.73 for predicting none. Beyond those, only the dichalcogenides of Mo and W, PtSe₂, InSe and GaSe were compared. The other properties, the metallic compounds and most of the other contacts weren't.", "properties": {"electron barrier": {"bar": "missed, with an error of 0.23 eV in a change of contact in spectra, against 0.20 for predicting no change, though it met the bar in devices and, over all the spectra, for a change of channel", "least_change_taken_as_resolved": "0.45 eV"}, "hole barrier": {"bar": "missed, with an error of 0.23 eV in a change of contact in spectra, against 0.20 for predicting no change, though it met the bar in devices and, over all the spectra, for a change of channel", "least_change_taken_as_resolved": "0.45 eV"}}, "failed": {"a barrier's change between two contacts, against spectra": "an error in a change of 0.23 eV, against a bar of 0.40 and 0.20 for predicting no change, though it beat that against devices"}}, "limits": "This is an ideal, clean and static contact to an undoped sheet, unlike a metal that is evaporated straight onto one. The free sheet's edges are moved rigidly, which leaves out the contact's screening of the gap and the mixing of their states. Barriers read from transistors can be far lower. Only pure Fe, Co and Ni have spin, and no charge density wave is looked for, though a contact's free top layer can relax into one. The sheet can shift one thin slab's work function by up to about 0.3 eV.", "definitions": "The electron barrier is the sheet's conduction edge less the Fermi level, and the hole barrier the Fermi level less its valence edge. The spacing is between the two facing planes of atoms. The work of separation parts the two without letting either relax.", "free_sheet": {"structure": "GaSe type", "lattice_A": [4.007, 4.007], "ionisation_energy_eV": 6.473, "electron_affinity_eV": 4.061}, "values": {"electron_barrier_eV": 0.28, "hole_barrier_eV": 2.132, "work_function_of_slab_underside_eV": 4.718, "vacuum_level_change_on_adding_sheet_eV": -0.322, "rigid_work_of_separation_J_per_m2": 0.408, "spacing_between_outer_planes_A": 2.793}, "cells": [{"contact_thickness": "6 planes", "contact_strains": [0.0374, 0.0044], "area_A2": 208.59, "weight": 0.5, "values": {"electron_barrier_eV": 0.267, "hole_barrier_eV": 2.145, "work_function_of_slab_underside_eV": 4.682, "vacuum_level_change_on_adding_sheet_eV": -0.299, "rigid_work_of_separation_J_per_m2": 0.416, "spacing_between_outer_planes_A": 2.787}, "largest_force_eV_per_A": 0.028, "structure_from_learned_potential": {"cell_A": [[-4.007, 13.881, 0.0], [-14.025, -3.47, 0.0], [0.0, 0.0, 31.181]], "symbols": ["In", "In", "Se", "Se", "In", "In", "Se", "Se", "In", "In", "Se", "Se", "In", "In", "Se", "Se", "In", "In", "Se", "Se", "In", "In", "Se", "Se", "In", "In", "Se", "Se", "In", "In", "Se", "Se", "In", "In", "Se", "Se", "In", "In", "Se", "Se", "In", "In", "Se", "Se", "In", "In", "Se", "Se", "In", "In", "Se", "Se", "In", "In", "Se", "Se", "In", "In", "Se", "Se", "Ga", "Ga", "Ga", "Ga", "Ga", "Ga", "Ga", "Ga", "Ga", "Ga", "Ga", "Ga", "Ga", "Ga", "Ga", "Ga", "Ga", "Ga", "Ga", "Ga", "Ga", "Ga", "Ga", "Ga", "Ga", "Ga", "Ga", "Ga", "Ga", "Ga", "Ga", "Ga", "Ga", "Ga", "Ga", "Ga", "Ga", "Ga", "Ga", "Ga", "Ga", "Ga", "Ga", "Ga", "Ga", "Ga", "Ga", "Ga", "Ga", "Ga", "Ga", "Ga", "Ga", "Ga", "Ga", "Ga", "Ga", "Ga", "Ga", "Ga", "Ga", "Ga", "Ga", "Ga", "Ga", "Ga", "Ga", "Ga", "Ga", "Ga", "Ga", "Ga", "Ga", "Ga", "Ga", "Ga", "Ga", "Ga", "Ga", "Ga", "Ga", "Ga", "Ga", "Ga", "Ga", "Ga", "Ga", "Ga", "Ga", "Ga", "Ga", "Ga", "Ga", "Ga", "Ga", "Ga", "Ga", "Ga", "Ga", "Ga", "Ga", "Ga", "Ga", "Ga", "Ga", "Ga", "Ga", "Ga", "Ga", "Ga", "Ga", "Ga", "Ga", "Ga", "Ga", "Ga", "Ga", "Ga", "Ga", "Ga"], "positions_A": [[-14.871, 11.591, 22.887], [-14.905, 11.553, 20.089], [-14.85, 13.899, 24.181], [-14.845, 13.877, 18.814], [-16.857, 15.055, 22.896], [-16.882, 14.978, 20.099], [-16.866, 17.376, 24.163], [-16.819, 17.278, 18.744], [-18.848, 18.512, 22.83], [-18.861, 18.462, 20.012], [-18.873, 20.833, 24.1], [-18.847, 20.756, 18.642], [-10.816, 11.593, 22.855], [-10.818, 11.595, 20.038], [-10.804, 13.896, 24.161], [-10.865, 13.9, 18.65], [-12.827, 15.043, 22.903], [-12.826, 15.031, 20.097], [-12.835, 17.368, 24.174], [-12.845, 17.341, 18.738], [-14.844, 18.506, 22.882], [-14.827, 18.498, 20.077], [-14.841, 20.844, 24.125], [-14.849, 20.802, 18.733], [-16.855, 21.984, 22.838], [-16.851, 21.96, 20.032], [-16.842, 24.304, 24.116], [-16.881, 24.318, 18.803], [-6.827, 11.593, 22.785], [-6.822, 11.571, 19.95], [-6.834, 13.9, 24.067], [-6.85, 13.918, 18.614], [-8.847, 15.06, 22.809], [-8.882, 15.052, 19.977], [-8.83, 17.362, 24.107], [-8.882, 17.408, 18.686], [-10.849, 18.527, 22.861], [-10.883, 18.556, 20.052], [-10.821, 20.854, 24.117], [-10.823, 20.85, 18.688], [-12.834, 21.996, 22.835], [-12.842, 22.004, 20.018], [-12.808, 24.313, 24.112], [-12.839, 24.314, 18.641], [-2.817, 11.582, 22.776], [-2.814, 11.575, 19.946], [-2.86, 13.869, 24.112], [-2.85, 13.88, 18.612], [-4.825, 15.057, 22.794], [-4.826, 15.057, 19.974], [-4.86, 17.349, 24.117], [-4.839, 17.368, 18.663], [-6.841, 18.534, 22.816], [-6.827, 18.531, 19.998], [-6.841, 20.842, 24.104], [-6.8, 20.813, 18.61], [-8.831, 22.006, 22.804], [-8.8, 21.981, 19.982], [-8.831, 24.324, 24.069], [-8.808, 24.287, 18.578], [-10.385, -0.848, 15.474], [-12.968, 3.071, 15.933], [-15.503, 6.797, 15.925], [-6.692, 1.314, 15.964], [-9.115, 5.179, 16.206], [-11.64, 9.042, 16.261], [0.014, 0.128, 15.939], [-2.583, 3.848, 15.93], [-5.416, 7.544, 15.944], [-8.074, 11.394, 15.946], [-12.932, -0.877, 16.182], [-15.606, 2.789, 15.952], [-4.214, 9.893, 15.931], [-9.332, 1.446, 16.176], [-11.788, 5.414, 16.056], [-14.38, 9.217, 16.174], [-2.696, -0.206, 15.87], [-5.292, 3.496, 15.88], [-7.988, 7.339, 15.359], [-10.689, 11.347, 15.667], [-13.034, 10.851, 14.576], [-11.629, 1.171, 14.512], [-14.158, 4.956, 14.57], [-5.217, -0.431, 14.634], [-7.912, 3.248, 14.595], [-10.479, 7.122, 14.539], [-16.752, 8.615, 14.61], [-1.179, 2.036, 14.606], [-3.964, 5.748, 14.639], [-6.652, 9.581, 14.626], [-15.701, 10.991, 14.616], [-14.186, 0.952, 14.615], [-2.792, 8.145, 14.612], [-7.953, -0.528, 14.583], [-10.502, 3.469, 14.663], [-13.08, 7.37, 14.683], [-5.334, 11.892, 14.607], [-3.803, 1.818, 14.578], [-6.542, 5.413, 14.5], [-9.318, 9.446, 14.529], [-12.122, -2.256, 12.232], [-14.726, 1.562, 12.232], [-3.306, 8.849, 12.232], [-8.315, 0.174, 12.232], [-10.919, 3.991, 12.232], [-13.524, 7.808, 12.232], [-5.91, 12.666, 12.232], [-4.508, 2.603, 12.232], [-7.113, 6.42, 12.232], [-9.717, 10.237, 12.232], [-0.859, 1.259, 12.232], [-3.464, 5.076, 12.232], [-6.068, 8.894, 12.232], [-11.077, 0.218, 12.232], [-13.682, 4.035, 12.232], [-16.286, 7.853, 12.232], [-8.673, 12.711, 12.232], [-7.27, 2.647, 12.232], [-9.875, 6.464, 12.232], [-12.48, 10.282, 12.232], [-14.826, 9.717, 10.838], [-13.424, -0.347, 10.838], [-2.004, 6.941, 10.838], [-11.02, 12.146, 10.838], [-9.617, 2.082, 10.838], [-12.222, 5.9, 10.838], [-4.608, 10.758, 10.838], [-3.206, 0.694, 10.838], [-5.81, 4.511, 10.838], [-8.415, 8.329, 10.838], [-17.589, 9.761, 10.838], [-2.161, 3.168, 10.838], [-4.766, 6.985, 10.838], [-9.775, -1.691, 10.838], [-12.38, 2.127, 10.838], [-14.984, 5.944, 10.838], [-7.371, 10.802, 10.838], [-5.968, 0.738, 10.838], [-8.573, 4.556, 10.838], [-11.177, 8.373, 10.838], [-14.025, -3.47, 8.425], [-2.605, 3.817, 8.425], [-5.209, 7.635, 8.425], [-10.218, -1.041, 8.425], [-12.823, 2.776, 8.425], [-15.428, 6.594, 8.425], [-7.814, 11.452, 8.425], [-6.411, 1.388, 8.425], [-9.016, 5.205, 8.425], [-11.621, 9.023, 8.425], [-2.762, 0.044, 8.425], [-5.367, 3.862, 8.425], [-7.972, 7.679, 8.425], [-12.981, -0.997, 8.425], [-15.585, 2.821, 8.425], [-4.165, 10.108, 8.425], [-10.576, 11.496, 8.425], [-9.174, 1.432, 8.425], [-11.778, 5.25, 8.425], [-14.383, 9.067, 8.425], [-16.73, 8.502, 7.0], [-1.302, 1.909, 7.0], [-3.907, 5.726, 7.0], [-12.923, 10.931, 7.0], [-11.52, 0.868, 7.0], [-14.125, 4.685, 7.0], [-6.512, 9.543, 7.0], [-5.109, -0.52, 7.0], [-7.714, 3.297, 7.0], [-10.318, 7.114, 7.0], [-5.467, 12.017, 7.0], [-4.065, 1.953, 7.0], [-6.669, 5.77, 7.0], [-15.686, 10.976, 7.0], [-14.283, 0.912, 7.0], [-2.863, 8.2, 7.0], [-9.274, 9.588, 7.0], [-7.872, -0.476, 7.0], [-10.476, 3.341, 7.0], [-13.081, 7.158, 7.0]]}, "structure_after_dft": {"cell_A": [[-4.007, 13.881, 0.0], [-14.025, -3.47, 0.0], [0.0, 0.0, 31.181]], "symbols": ["In", "In", "Se", "Se", "In", "In", "Se", "Se", "In", "In", "Se", "Se", "In", "In", "Se", "Se", "In", "In", "Se", "Se", "In", "In", "Se", "Se", "In", "In", "Se", "Se", "In", "In", "Se", "Se", "In", "In", "Se", "Se", "In", "In", "Se", "Se", "In", "In", "Se", "Se", "In", "In", "Se", "Se", "In", "In", "Se", "Se", "In", "In", "Se", "Se", "In", "In", "Se", "Se", "Ga", "Ga", "Ga", "Ga", "Ga", "Ga", "Ga", "Ga", "Ga", "Ga", "Ga", "Ga", "Ga", "Ga", "Ga", "Ga", "Ga", "Ga", "Ga", "Ga", "Ga", "Ga", "Ga", "Ga", "Ga", "Ga", "Ga", "Ga", "Ga", "Ga", "Ga", "Ga", "Ga", "Ga", "Ga", "Ga", "Ga", "Ga", "Ga", "Ga", "Ga", "Ga", "Ga", "Ga", "Ga", "Ga", "Ga", "Ga", "Ga", "Ga", "Ga", "Ga", "Ga", "Ga", "Ga", "Ga", "Ga", "Ga", "Ga", "Ga", "Ga", "Ga", "Ga", "Ga", "Ga", "Ga", "Ga", "Ga", "Ga", "Ga", "Ga", "Ga", "Ga", "Ga", "Ga", "Ga", "Ga", "Ga", "Ga", "Ga", "Ga", "Ga", "Ga", "Ga", "Ga", "Ga", "Ga", "Ga", "Ga", "Ga", "Ga", "Ga", "Ga", "Ga", "Ga", "Ga", "Ga", "Ga", "Ga", "Ga", "Ga", "Ga", "Ga", "Ga", "Ga", "Ga", "Ga", "Ga", "Ga", "Ga", "Ga", "Ga", "Ga", "Ga", "Ga", "Ga", "Ga", "Ga", "Ga", "Ga"], "positions_A": [[-14.828, 11.582, 22.818], [-14.881, 11.579, 20.025], [-14.824, 13.878, 24.128], [-14.822, 13.868, 18.672], [-16.811, 15.016, 22.816], [-16.839, 14.916, 20.028], [-16.838, 17.344, 24.064], [-16.81, 17.285, 18.789], [-18.847, 18.49, 22.793], [-18.877, 18.465, 20.001], [-18.839, 20.815, 24.041], [-18.835, 20.763, 18.657], [-10.788, 11.572, 22.852], [-10.843, 11.58, 20.064], [-10.804, 13.885, 24.13], [-10.851, 13.867, 18.667], [-12.814, 15.006, 22.827], [-12.839, 15.029, 20.027], [-12.806, 17.33, 24.098], [-12.838, 17.327, 18.656], [-14.805, 18.484, 22.817], [-14.77, 18.528, 20.024], [-14.822, 20.807, 24.078], [-14.854, 20.812, 18.652], [-16.815, 21.963, 22.794], [-16.826, 21.964, 20.003], [-16.828, 24.274, 24.07], [-16.864, 24.302, 18.764], [-6.815, 11.571, 22.787], [-6.819, 11.549, 19.987], [-6.796, 13.888, 24.05], [-6.846, 13.894, 18.677], [-8.825, 15.016, 22.802], [-8.889, 15.006, 20.009], [-8.801, 17.348, 24.036], [-8.873, 17.389, 18.8], [-10.829, 18.517, 22.813], [-10.942, 18.575, 20.026], [-10.807, 20.811, 24.115], [-10.836, 20.841, 18.635], [-12.801, 21.967, 22.816], [-12.853, 21.96, 20.017], [-12.788, 24.281, 24.104], [-12.84, 24.302, 18.713], [-2.796, 11.557, 22.744], [-2.8, 11.554, 19.945], [-2.823, 13.859, 24.037], [-2.835, 13.858, 18.621], [-4.805, 15.042, 22.757], [-4.802, 15.051, 19.958], [-4.811, 17.338, 24.063], [-4.829, 17.34, 18.619], [-6.797, 18.53, 22.792], [-6.769, 18.522, 20.003], [-6.834, 20.835, 24.073], [-6.818, 20.8, 18.633], [-8.847, 21.981, 22.788], [-8.838, 21.944, 19.988], [-8.803, 24.305, 24.04], [-8.812, 24.268, 18.641], [-10.377, -0.758, 14.902], [-12.954, 3.054, 16.057], [-15.493, 6.814, 15.831], [-6.598, 1.441, 15.777], [-9.003, 5.343, 16.104], [-11.566, 8.997, 16.238], [0.011, 0.146, 15.921], [-2.598, 3.844, 15.963], [-5.402, 7.572, 15.949], [-8.039, 11.392, 15.993], [-12.855, -0.929, 15.981], [-15.567, 2.781, 15.983], [-4.174, 9.923, 15.875], [-9.299, 1.395, 16.077], [-11.749, 5.407, 16.058], [-14.304, 9.205, 16.218], [-2.723, -0.175, 15.854], [-5.246, 3.645, 16.088], [-7.905, 7.424, 14.85], [-10.724, 11.488, 16.134], [-12.898, 10.86, 14.62], [-11.779, 1.303, 14.47], [-14.154, 4.901, 14.614], [-5.224, -0.533, 14.636], [-7.939, 3.332, 14.584], [-10.467, 7.181, 14.566], [-16.811, 8.639, 14.608], [-1.351, 1.97, 14.632], [-3.926, 5.755, 14.664], [-6.64, 9.629, 14.635], [-15.592, 10.903, 14.621], [-14.28, 0.872, 14.638], [-2.765, 8.111, 14.622], [-7.849, -0.561, 14.607], [-10.494, 3.478, 14.71], [-13.075, 7.311, 14.684], [-5.379, 11.896, 14.616], [-4.012, 1.798, 14.65], [-6.459, 5.375, 14.539], [-9.419, 9.589, 14.619], [-12.122, -2.256, 12.246], [-14.726, 1.562, 12.246], [-3.306, 8.849, 12.246], [-8.315, 0.174, 12.246], [-10.919, 3.991, 12.246], [-13.524, 7.808, 12.246], [-5.91, 12.666, 12.246], [-4.508, 2.603, 12.246], [-7.113, 6.42, 12.246], [-9.717, 10.237, 12.246], [-0.859, 1.259, 12.246], [-3.464, 5.076, 12.246], [-6.068, 8.894, 12.246], [-11.077, 0.218, 12.246], [-13.682, 4.035, 12.246], [-16.286, 7.853, 12.246], [-8.673, 12.711, 12.246], [-7.27, 2.647, 12.246], [-9.875, 6.464, 12.246], [-12.48, 10.282, 12.246], [-14.826, 9.717, 10.878], [-13.424, -0.347, 10.878], [-2.004, 6.941, 10.878], [-11.02, 12.146, 10.878], [-9.617, 2.082, 10.878], [-12.222, 5.9, 10.878], [-4.608, 10.758, 10.878], [-3.206, 0.694, 10.878], [-5.81, 4.511, 10.878], [-8.415, 8.329, 10.878], [-17.589, 9.761, 10.878], [-2.161, 3.168, 10.878], [-4.766, 6.985, 10.878], [-9.775, -1.691, 10.878], [-12.38, 2.127, 10.878], [-14.984, 5.944, 10.878], [-7.371, 10.802, 10.878], [-5.968, 0.738, 10.878], [-8.573, 4.556, 10.878], [-11.177, 8.373, 10.878], [-14.025, -3.47, 8.464], [-2.605, 3.817, 8.464], [-5.209, 7.635, 8.464], [-10.218, -1.041, 8.464], [-12.823, 2.776, 8.464], [-15.428, 6.594, 8.464], [-7.814, 11.452, 8.464], [-6.411, 1.388, 8.464], [-9.016, 5.205, 8.464], [-11.621, 9.023, 8.464], [-2.762, 0.044, 8.464], [-5.367, 3.862, 8.464], [-7.972, 7.679, 8.464], [-12.981, -0.997, 8.464], [-15.585, 2.821, 8.464], [-4.165, 10.108, 8.464], [-10.576, 11.496, 8.464], [-9.174, 1.432, 8.464], [-11.778, 5.25, 8.464], [-14.383, 9.067, 8.464], [-16.73, 8.502, 7.006], [-1.302, 1.909, 7.006], [-3.907, 5.726, 7.006], [-12.923, 10.931, 7.006], [-11.52, 0.868, 7.006], [-14.125, 4.685, 7.006], [-6.512, 9.543, 7.006], [-5.109, -0.52, 7.006], [-7.714, 3.297, 7.006], [-10.318, 7.114, 7.006], [-5.467, 12.017, 7.006], [-4.065, 1.953, 7.006], [-6.669, 5.77, 7.006], [-15.686, 10.976, 7.006], [-14.283, 0.912, 7.006], [-2.863, 8.2, 7.006], [-9.274, 9.588, 7.006], [-7.872, -0.476, 7.006], [-10.476, 3.341, 7.006], [-13.081, 7.158, 7.006]]}}, {"contact_thickness": "8 planes", "contact_strains": [0.0374, 0.0044], "area_A2": 208.59, "weight": 0.5, "values": {"electron_barrier_eV": 0.293, "hole_barrier_eV": 2.119, "work_function_of_slab_underside_eV": 4.755, "vacuum_level_change_on_adding_sheet_eV": -0.345, "rigid_work_of_separation_J_per_m2": 0.401, "spacing_between_outer_planes_A": 2.799}, "largest_force_eV_per_A": 0.039, "structure_from_learned_potential": {"cell_A": [[-4.007, 13.881, 0.0], [-14.025, -3.47, 0.0], [0.0, 0.0, 34.935]], "symbols": ["In", "In", "Se", "Se", "In", "In", "Se", "Se", "In", "In", "Se", "Se", "In", "In", "Se", "Se", "In", "In", "Se", "Se", "In", "In", "Se", "Se", "In", "In", "Se", "Se", "In", "In", "Se", "Se", "In", "In", "Se", "Se", "In", "In", "Se", "Se", "In", "In", "Se", "Se", "In", "In", "Se", "Se", "In", "In", "Se", "Se", "In", "In", "Se", "Se", "In", "In", "Se", "Se", "Ga", "Ga", "Ga", "Ga", "Ga", "Ga", "Ga", "Ga", "Ga", "Ga", "Ga", "Ga", "Ga", "Ga", "Ga", "Ga", "Ga", "Ga", "Ga", "Ga", "Ga", "Ga", "Ga", "Ga", "Ga", "Ga", "Ga", "Ga", "Ga", "Ga", "Ga", "Ga", "Ga", "Ga", "Ga", "Ga", "Ga", "Ga", "Ga", "Ga", "Ga", "Ga", "Ga", "Ga", "Ga", "Ga", "Ga", "Ga", "Ga", "Ga", "Ga", "Ga", "Ga", "Ga", "Ga", "Ga", "Ga", "Ga", "Ga", "Ga", "Ga", "Ga", "Ga", "Ga", "Ga", "Ga", "Ga", "Ga", "Ga", "Ga", "Ga", "Ga", "Ga", "Ga", "Ga", "Ga", "Ga", "Ga", "Ga", "Ga", "Ga", "Ga", "Ga", "Ga", "Ga", "Ga", "Ga", "Ga", "Ga", "Ga", "Ga", "Ga", "Ga", "Ga", "Ga", "Ga", "Ga", "Ga", "Ga", "Ga", "Ga", "Ga", "Ga", "Ga", "Ga", "Ga", "Ga", "Ga", "Ga", "Ga", "Ga", "Ga", "Ga", "Ga", "Ga", "Ga", "Ga", "Ga", "Ga", "Ga", "Ga", "Ga", "Ga", "Ga", "Ga", "Ga", "Ga", "Ga", "Ga", "Ga", "Ga", "Ga", "Ga", "Ga", "Ga", "Ga", "Ga", "Ga", "Ga", "Ga", "Ga", "Ga", "Ga", "Ga", "Ga", "Ga", "Ga", "Ga", "Ga", "Ga", "Ga", "Ga", "Ga", "Ga", "Ga", "Ga", "Ga", "Ga", "Ga", "Ga"], "positions_A": [[-17.271, 10.298, 26.554], [-17.262, 10.266, 23.723], [-17.273, 12.608, 27.835], [-17.274, 12.635, 22.409], [-19.284, 13.768, 26.573], [-19.325, 13.766, 23.744], [-19.255, 16.058, 27.9], [-19.317, 16.118, 22.457], [-21.284, 17.21, 26.666], [-21.31, 17.205, 23.869], [-21.259, 19.554, 27.896], [-21.294, 19.525, 22.568], [-13.278, 10.294, 26.5], [-13.289, 10.287, 23.661], [-13.291, 12.576, 27.842], [-13.325, 12.599, 22.312], [-15.27, 13.767, 26.559], [-15.263, 13.784, 23.746], [-15.286, 16.069, 27.858], [-15.299, 16.091, 22.429], [-17.287, 17.243, 26.579], [-17.291, 17.256, 23.768], [-17.265, 19.557, 27.858], [-17.268, 19.524, 22.348], [-19.27, 20.717, 26.581], [-19.229, 20.697, 23.759], [-19.268, 23.039, 27.836], [-19.27, 22.979, 22.31], [-9.264, 10.286, 26.553], [-9.262, 10.258, 23.735], [-9.274, 12.587, 27.861], [-9.31, 12.584, 22.444], [-11.285, 13.756, 26.592], [-11.317, 13.702, 23.782], [-11.27, 16.063, 27.89], [-11.258, 16.03, 22.512], [-13.268, 17.237, 26.611], [-13.28, 17.165, 23.805], [-13.292, 19.553, 27.883], [-13.225, 19.468, 22.425], [-15.269, 20.69, 26.539], [-15.282, 20.64, 23.707], [-15.296, 23.013, 27.8], [-15.275, 22.957, 22.348], [-5.26, 10.278, 26.638], [-5.298, 10.272, 23.844], [-5.234, 12.616, 27.874], [-5.266, 12.567, 22.479], [-7.258, 13.758, 26.602], [-7.282, 13.738, 23.791], [-7.234, 16.069, 27.896], [-7.264, 16.039, 22.429], [-9.247, 17.225, 26.63], [-9.24, 17.176, 23.826], [-9.277, 19.533, 27.935], [-9.246, 19.502, 22.504], [-11.265, 20.69, 26.621], [-11.244, 20.663, 23.81], [-11.295, 23.012, 27.892], [-11.267, 22.957, 22.452], [-10.207, -0.873, 19.691], [-12.873, 2.75, 19.812], [-15.717, 6.675, 18.995], [-6.483, 1.629, 19.322], [-9.252, 5.472, 19.649], [-11.652, 9.231, 19.646], [-0.253, -0.093, 19.886], [-2.759, 3.754, 19.767], [-5.276, 7.599, 19.843], [-7.72, 11.468, 20.023], [-12.967, -1.233, 19.663], [-15.596, 2.585, 19.497], [-4.17, 9.989, 19.926], [-9.124, 1.554, 19.918], [-11.918, 5.156, 19.621], [-14.433, 8.936, 19.662], [-2.795, -0.141, 19.2], [-5.423, 3.904, 19.936], [-7.915, 7.791, 19.733], [-10.508, 11.578, 19.749], [-12.951, 11.061, 18.344], [-11.511, 0.939, 18.351], [-14.301, 4.63, 18.33], [-5.194, -0.545, 18.325], [-7.898, 3.513, 18.291], [-10.332, 7.416, 18.315], [-16.911, 8.776, 18.248], [-1.361, 1.953, 18.387], [-4.09, 5.616, 18.333], [-6.433, 9.538, 18.343], [-15.561, 10.954, 18.372], [-14.126, 0.797, 18.345], [-3.062, 8.007, 18.345], [-7.862, -0.408, 18.401], [-10.483, 3.31, 18.366], [-13.045, 7.105, 18.391], [-5.399, 11.832, 18.255], [-4.074, 1.97, 18.314], [-6.717, 5.792, 18.398], [-9.074, 9.776, 18.387], [-12.122, -2.256, 15.979], [-14.726, 1.562, 15.979], [-3.306, 8.849, 15.979], [-8.315, 0.174, 15.979], [-10.919, 3.991, 15.979], [-13.524, 7.808, 15.979], [-5.91, 12.666, 15.979], [-4.508, 2.603, 15.979], [-7.113, 6.42, 15.979], [-9.717, 10.237, 15.979], [-0.859, 1.259, 15.979], [-3.464, 5.076, 15.979], [-6.068, 8.894, 15.979], [-11.077, 0.218, 15.979], [-13.682, 4.035, 15.979], [-16.286, 7.853, 15.979], [-8.673, 12.711, 15.979], [-7.27, 2.647, 15.979], [-9.875, 6.464, 15.979], [-12.48, 10.282, 15.979], [-14.826, 9.717, 14.6], [-13.424, -0.347, 14.6], [-2.004, 6.941, 14.6], [-11.02, 12.146, 14.6], [-9.617, 2.082, 14.6], [-12.222, 5.9, 14.6], [-4.608, 10.758, 14.6], [-3.206, 0.694, 14.6], [-5.81, 4.511, 14.6], [-8.415, 8.329, 14.6], [-17.589, 9.761, 14.6], [-2.161, 3.168, 14.6], [-4.766, 6.985, 14.6], [-9.775, -1.691, 14.6], [-12.38, 2.127, 14.6], [-14.984, 5.944, 14.6], [-7.371, 10.802, 14.6], [-5.968, 0.738, 14.6], [-8.573, 4.556, 14.6], [-11.177, 8.373, 14.6], [-14.025, -3.47, 12.225], [-2.605, 3.817, 12.225], [-5.209, 7.635, 12.225], [-10.218, -1.041, 12.225], [-12.823, 2.776, 12.225], [-15.428, 6.594, 12.225], [-7.814, 11.452, 12.225], [-6.411, 1.388, 12.225], [-9.016, 5.205, 12.225], [-11.621, 9.023, 12.225], [-2.762, 0.044, 12.225], [-5.367, 3.862, 12.225], [-7.972, 7.679, 12.225], [-12.981, -0.997, 12.225], [-15.585, 2.821, 12.225], [-4.165, 10.108, 12.225], [-10.576, 11.496, 12.225], [-9.174, 1.432, 12.225], [-11.778, 5.25, 12.225], [-14.383, 9.067, 12.225], [-16.73, 8.502, 10.837], [-1.302, 1.909, 10.837], [-3.907, 5.726, 10.837], [-12.923, 10.931, 10.837], [-11.52, 0.868, 10.837], [-14.125, 4.685, 10.837], [-6.512, 9.543, 10.837], [-5.109, -0.52, 10.837], [-7.714, 3.297, 10.837], [-10.318, 7.114, 10.837], [-5.467, 12.017, 10.837], [-4.065, 1.953, 10.837], [-6.669, 5.77, 10.837], [-15.686, 10.976, 10.837], [-14.283, 0.912, 10.837], [-2.863, 8.2, 10.837], [-9.274, 9.588, 10.837], [-7.872, -0.476, 10.837], [-10.476, 3.341, 10.837], [-13.081, 7.158, 10.837], [-5.91, 12.666, 8.427], [-4.508, 2.603, 8.427], [-7.113, 6.42, 8.427], [-12.122, -2.256, 8.427], [-14.726, 1.562, 8.427], [-3.306, 8.849, 8.427], [-9.717, 10.237, 8.427], [-8.315, 0.174, 8.427], [-10.919, 3.991, 8.427], [-13.524, 7.808, 8.427], [-8.673, 12.711, 8.427], [-7.27, 2.647, 8.427], [-9.875, 6.464, 8.427], [-0.859, 1.259, 8.427], [-3.464, 5.076, 8.427], [-6.068, 8.894, 8.427], [-12.48, 10.282, 8.427], [-11.077, 0.218, 8.427], [-13.682, 4.035, 8.427], [-16.286, 7.853, 8.427], [-4.608, 10.758, 7.0], [-3.206, 0.694, 7.0], [-5.81, 4.511, 7.0], [-14.826, 9.717, 7.0], [-13.424, -0.347, 7.0], [-2.004, 6.941, 7.0], [-8.415, 8.329, 7.0], [-11.02, 12.146, 7.0], [-9.617, 2.082, 7.0], [-12.222, 5.9, 7.0], [-7.371, 10.802, 7.0], [-5.968, 0.738, 7.0], [-8.573, 4.556, 7.0], [-17.589, 9.761, 7.0], [-2.161, 3.168, 7.0], [-4.766, 6.985, 7.0], [-11.177, 8.373, 7.0], [-9.775, -1.691, 7.0], [-12.38, 2.127, 7.0], [-14.984, 5.944, 7.0]]}, "structure_after_dft": {"cell_A": [[-4.007, 13.881, 0.0], [-14.025, -3.47, 0.0], [0.0, 0.0, 34.935]], "symbols": ["In", "In", "Se", "Se", "In", "In", "Se", "Se", "In", "In", "Se", "Se", "In", "In", "Se", "Se", "In", "In", "Se", "Se", "In", "In", "Se", "Se", "In", "In", "Se", "Se", "In", "In", "Se", "Se", "In", "In", "Se", "Se", "In", "In", "Se", "Se", "In", "In", "Se", "Se", "In", "In", "Se", "Se", "In", "In", "Se", "Se", "In", "In", "Se", "Se", "In", "In", "Se", "Se", "Ga", "Ga", "Ga", "Ga", "Ga", "Ga", "Ga", "Ga", "Ga", "Ga", "Ga", "Ga", "Ga", "Ga", "Ga", "Ga", "Ga", "Ga", "Ga", "Ga", "Ga", "Ga", "Ga", "Ga", "Ga", "Ga", "Ga", "Ga", "Ga", "Ga", "Ga", "Ga", "Ga", "Ga", "Ga", "Ga", "Ga", "Ga", "Ga", "Ga", "Ga", "Ga", "Ga", "Ga", "Ga", "Ga", "Ga", "Ga", "Ga", "Ga", "Ga", "Ga", "Ga", "Ga", "Ga", "Ga", "Ga", "Ga", "Ga", "Ga", "Ga", "Ga", "Ga", "Ga", "Ga", "Ga", "Ga", "Ga", "Ga", "Ga", "Ga", "Ga", "Ga", "Ga", "Ga", "Ga", "Ga", "Ga", "Ga", "Ga", "Ga", "Ga", "Ga", "Ga", "Ga", "Ga", "Ga", "Ga", "Ga", "Ga", "Ga", "Ga", "Ga", "Ga", "Ga", "Ga", "Ga", "Ga", "Ga", "Ga", "Ga", "Ga", "Ga", "Ga", "Ga", "Ga", "Ga", "Ga", "Ga", "Ga", "Ga", "Ga", "Ga", "Ga", "Ga", "Ga", "Ga", "Ga", "Ga", "Ga", "Ga", "Ga", "Ga", "Ga", "Ga", "Ga", "Ga", "Ga", "Ga", "Ga", "Ga", "Ga", "Ga", "Ga", "Ga", "Ga", "Ga", "Ga", "Ga", "Ga", "Ga", "Ga", "Ga", "Ga", "Ga", "Ga", "Ga", "Ga", "Ga", "Ga", "Ga", "Ga", "Ga", "Ga", "Ga", "Ga", "Ga", "Ga", "Ga", "Ga"], "positions_A": [[-17.275, 10.265, 26.532], [-17.312, 10.248, 23.728], [-17.231, 12.594, 27.775], [-17.273, 12.617, 22.442], [-19.264, 13.743, 26.55], [-19.32, 13.756, 23.748], [-19.197, 16.027, 27.875], [-19.303, 16.098, 22.482], [-21.235, 17.179, 26.655], [-21.291, 17.21, 23.871], [-21.202, 19.519, 27.886], [-21.308, 19.535, 22.566], [-13.242, 10.268, 26.456], [-13.264, 10.268, 23.653], [-13.243, 12.554, 27.772], [-13.286, 12.578, 22.33], [-15.225, 13.74, 26.505], [-15.23, 13.76, 23.712], [-15.231, 16.041, 27.799], [-15.28, 16.083, 22.425], [-17.244, 17.224, 26.563], [-17.275, 17.228, 23.771], [-17.224, 19.535, 27.837], [-17.296, 19.507, 22.403], [-19.232, 20.681, 26.563], [-19.255, 20.682, 23.771], [-19.236, 23.023, 27.773], [-19.282, 22.978, 22.374], [-9.219, 10.281, 26.498], [-9.224, 10.26, 23.697], [-9.248, 12.571, 27.802], [-9.264, 12.583, 22.422], [-11.241, 13.753, 26.531], [-11.277, 13.725, 23.732], [-11.234, 16.034, 27.866], [-11.222, 16.051, 22.457], [-13.208, 17.217, 26.576], [-13.247, 17.123, 23.791], [-13.254, 19.539, 27.823], [-13.221, 19.459, 22.48], [-15.244, 20.662, 26.503], [-15.296, 20.629, 23.703], [-15.25, 22.995, 27.731], [-15.258, 22.946, 22.374], [-5.187, 10.245, 26.608], [-5.338, 10.304, 23.816], [-5.18, 12.558, 27.894], [-5.28, 12.585, 22.417], [-7.178, 13.731, 26.615], [-7.268, 13.736, 23.823], [-7.179, 16.048, 27.909], [-7.258, 16.038, 22.454], [-9.193, 17.187, 26.638], [-9.229, 17.174, 23.848], [-9.245, 19.514, 27.905], [-9.224, 19.494, 22.512], [-11.217, 20.673, 26.581], [-11.214, 20.687, 23.786], [-11.259, 23.001, 27.826], [-11.262, 22.948, 22.382], [-10.243, -0.853, 19.541], [-12.88, 2.782, 19.879], [-15.651, 6.672, 18.903], [-6.459, 1.583, 19.078], [-9.127, 5.392, 19.695], [-11.633, 9.217, 19.537], [-0.242, -0.098, 19.939], [-2.714, 3.776, 19.868], [-5.242, 7.599, 20.011], [-7.642, 11.446, 20.043], [-12.967, -1.252, 19.592], [-15.614, 2.625, 19.291], [-4.14, 10.074, 19.981], [-9.045, 1.503, 20.025], [-11.724, 5.074, 19.104], [-14.396, 8.941, 19.688], [-2.735, -0.193, 18.988], [-5.421, 3.855, 19.965], [-7.882, 7.746, 19.69], [-10.517, 11.581, 19.894], [-12.951, 11.066, 18.34], [-11.644, 0.943, 18.354], [-14.263, 4.626, 18.348], [-5.162, -0.635, 18.358], [-7.84, 3.545, 18.303], [-10.279, 7.346, 18.348], [-16.9, 8.75, 18.295], [-1.383, 1.934, 18.386], [-4.041, 5.66, 18.365], [-6.467, 9.502, 18.375], [-15.539, 10.898, 18.35], [-14.201, 0.747, 18.341], [-3.138, 8.094, 18.375], [-7.832, -0.47, 18.396], [-10.338, 3.107, 18.286], [-13.023, 7.135, 18.364], [-5.335, 11.728, 18.219], [-4.044, 1.979, 18.337], [-6.614, 5.786, 18.392], [-9.111, 9.791, 18.415], [-12.122, -2.256, 15.982], [-14.726, 1.562, 15.982], [-3.306, 8.849, 15.982], [-8.315, 0.174, 15.982], [-10.919, 3.991, 15.982], [-13.524, 7.808, 15.982], [-5.91, 12.666, 15.982], [-4.508, 2.603, 15.982], [-7.113, 6.42, 15.982], [-9.717, 10.237, 15.982], [-0.859, 1.259, 15.982], [-3.464, 5.076, 15.982], [-6.068, 8.894, 15.982], [-11.077, 0.218, 15.982], [-13.682, 4.035, 15.982], [-16.286, 7.853, 15.982], [-8.673, 12.711, 15.982], [-7.27, 2.647, 15.982], [-9.875, 6.464, 15.982], [-12.48, 10.282, 15.982], [-14.826, 9.717, 14.627], [-13.424, -0.347, 14.627], [-2.004, 6.941, 14.627], [-11.02, 12.146, 14.627], [-9.617, 2.082, 14.627], [-12.222, 5.9, 14.627], [-4.608, 10.758, 14.627], [-3.206, 0.694, 14.627], [-5.81, 4.511, 14.627], [-8.415, 8.329, 14.627], [-17.589, 9.761, 14.627], [-2.161, 3.168, 14.627], [-4.766, 6.985, 14.627], [-9.775, -1.691, 14.627], [-12.38, 2.127, 14.627], [-14.984, 5.944, 14.627], [-7.371, 10.802, 14.627], [-5.968, 0.738, 14.627], [-8.573, 4.556, 14.627], [-11.177, 8.373, 14.627], [-14.025, -3.47, 12.244], [-2.605, 3.817, 12.244], [-5.209, 7.635, 12.244], [-10.218, -1.041, 12.244], [-12.823, 2.776, 12.244], [-15.428, 6.594, 12.244], [-7.814, 11.452, 12.244], [-6.411, 1.388, 12.244], [-9.016, 5.205, 12.244], [-11.621, 9.023, 12.244], [-2.762, 0.044, 12.244], [-5.367, 3.862, 12.244], [-7.972, 7.679, 12.244], [-12.981, -0.997, 12.244], [-15.585, 2.821, 12.244], [-4.165, 10.108, 12.244], [-10.576, 11.496, 12.244], [-9.174, 1.432, 12.244], [-11.778, 5.25, 12.244], [-14.383, 9.067, 12.244], [-16.73, 8.502, 10.868], [-1.302, 1.909, 10.868], [-3.907, 5.726, 10.868], [-12.923, 10.931, 10.868], [-11.52, 0.868, 10.868], [-14.125, 4.685, 10.868], [-6.512, 9.543, 10.868], [-5.109, -0.52, 10.868], [-7.714, 3.297, 10.868], [-10.318, 7.114, 10.868], [-5.467, 12.017, 10.868], [-4.065, 1.953, 10.868], [-6.669, 5.77, 10.868], [-15.686, 10.976, 10.868], [-14.283, 0.912, 10.868], [-2.863, 8.2, 10.868], [-9.274, 9.588, 10.868], [-7.872, -0.476, 10.868], [-10.476, 3.341, 10.868], [-13.081, 7.158, 10.868], [-5.91, 12.666, 8.457], [-4.508, 2.603, 8.457], [-7.113, 6.42, 8.457], [-12.122, -2.256, 8.457], [-14.726, 1.562, 8.457], [-3.306, 8.849, 8.457], [-9.717, 10.237, 8.457], [-8.315, 0.174, 8.457], [-10.919, 3.991, 8.457], [-13.524, 7.808, 8.457], [-8.673, 12.711, 8.457], [-7.27, 2.647, 8.457], [-9.875, 6.464, 8.457], [-0.859, 1.259, 8.457], [-3.464, 5.076, 8.457], [-6.068, 8.894, 8.457], [-12.48, 10.282, 8.457], [-11.077, 0.218, 8.457], [-13.682, 4.035, 8.457], [-16.286, 7.853, 8.457], [-4.608, 10.758, 6.98], [-3.206, 0.694, 6.98], [-5.81, 4.511, 6.98], [-14.826, 9.717, 6.98], [-13.424, -0.347, 6.98], [-2.004, 6.941, 6.98], [-8.415, 8.329, 6.98], [-11.02, 12.146, 6.98], [-9.617, 2.082, 6.98], [-12.222, 5.9, 6.98], [-7.371, 10.802, 6.98], [-5.968, 0.738, 6.98], [-8.573, 4.556, 6.98], [-17.589, 9.761, 6.98], [-2.161, 3.168, 6.98], [-4.766, 6.985, 6.98], [-11.177, 8.373, 6.98], [-9.775, -1.691, 6.98], [-12.38, 2.127, 6.98], [-14.984, 5.944, 6.98]]}}], "notes_on_the_results": {"notes": ["in the first cell, the contact's top atoms have rearranged, by up to 1.08 Å over the learned potential's relaxation and DFT's, while the slab's underside was held flat, so the barriers and the step in the vacuum level include any change that this makes in the contact", "in the second cell, the contact's top atoms have rearranged, by up to 0.76 Å over the learned potential's relaxation and DFT's, while the slab's underside was held flat, so the barriers and the step in the vacuum level include any change that this makes in the contact"]}, "run_times": ["starting structure from the learned potential PET-MAD, 2 runs (180 to 220 atoms): 109 to 145 s each on 16 vCPUs (Intel Xeon).", "r²SCAN+rVV10 relaxation in our DFT code, 2 runs (180 to 220 atoms): 3,534 to 4,909 s each on 60 vCPUs (AMD EPYC).", "r²SCAN+rVV10 single point in our DFT code, 2 runs (180 to 220 atoms): 439 to 502 s each on 60 vCPUs (AMD EPYC).", "r²SCAN+rVV10 single points on the whole and its two parts in our DFT code, 2 runs (180 to 220 atoms): 1,043 to 1,091 s each on 60 vCPUs (AMD EPYC)."]}